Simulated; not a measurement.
{"formula": "LaAg2BiO2S2", "space_group": "P4mm", "property": "phonon spectrum", "method": {"name": "harmonic phonons by finite displacements in r²SCAN", "program": "Our DFT code for the forces and phonopy 4.13 for the interpolation, with our own scripts for the force constants and sums", "known_error": "In our tests of r²SCAN, 11 of 136 crystals with a measured structure had an imaginary mode, and in 7 crystals whose lowest mode was at 20i to 73i cm⁻¹, VASP's lay within 9 cm⁻¹ of it."}, "notes": ["The force constants are from frozen waves at 7 distinct wavevectors, on a superlattice that is at least 11 Å across.", "The LO–TO splitting is from Born charges and ε∞ found by perturbation theory in our DFT code with r²SCAN.", "The optical frequencies at Γ are without the shift of the longitudinal modes.", "The zone's boundary is listed only where a wave doubles the cell.", "The dispersion's lines are in the reciprocal axes of the conventional cell, and run from Γ up to the wave that doubles the primitive cell. A point with * is interpolated, which is least sure for the lowest branches, and can make a real mode imaginary. At ζ = 0 the longitudinal modes have their shift for that direction.", "A negative frequency is an imaginary one.", "The vibrations are calculated without spin–orbit coupling, which can shift them with such heavy atoms.", "The remaining notes are on the crystal's structure and ground state.", "r²SCAN puts Cu's and Ag's filled d levels too high, so such a compound's gap is typically 0.6 to 1.1 eV too narrow, and can close.", "With spin–orbit coupling a gap in r²SCAN is usually too narrow, so it needn't be nearer the real one than the gap without."], "caution": "Some of these results are doubtful; see the notes after them.", "values": {"has_imaginary_modes": true, "most_imaginary_frequency_cm-1": -39, "most_imaginary_at": "A", "highest_frequency_cm-1": 516, "optical_frequencies_at_gamma_cm-1": [26, 26, 48, 48, 54, 84, 110, 110, 132, 132, 167, 177, 177, 181, 262, 269, 269, 341, 420, 420, 452], "highest_longitudinal_frequency_at_gamma_cm-1": 516, "frequencies_at_zone_boundary_cm-1": {"M": [-39, 37, 48, 48, 90, 90, 96, 109, 122, 128, 180, 180, 205, 205, 211, 224, 224, 226, 231, 277, 297, 297, 466, 516], "A": [-39, 37, 48, 48, 90, 90, 98, 111, 120, 126, 180, 180, 205, 205, 210, 225, 225, 226, 231, 277, 297, 297, 465, 515], "Z": [-2, -2, 22, 22, 54, 57, 64, 80, 80, 101, 101, 129, 129, 167, 176, 176, 249, 262, 269, 269, 340, 420, 420, 516], "R": [46, 48, 56, 73, 81, 87, 87, 92, 97, 98, 141, 152, 155, 170, 195, 200, 230, 237, 327, 338, 365, 384, 406, 452], "X": [47, 48, 59, 76, 79, 86, 87, 93, 98, 98, 142, 148, 152, 177, 191, 203, 228, 236, 327, 338, 365, 384, 404, 451]}, "dispersion_cm-1": {"(ζ, 0, 0)": {"ζ = 0": [0, 0, 0, 26, 27, 49, 54, 84, 90, 110, 118, 132, 167, 171, 177, 181, 182, 262, 269, 341, 390, 420, 421, 452], "ζ = 1/8*": [21, 22, 34, 37, 43, 54, 59, 77, 106, 109, 118, 131, 164, 174, 177, 185, 187, 256, 274, 336, 398, 413, 418, 450], "ζ = 1/4*": [36, 42, 51, 51, 57, 70, 75, 79, 107, 114, 131, 134, 159, 172, 180, 195, 200, 249, 292, 330, 392, 407, 410, 450], "ζ = 3/8*": [45, 48, 59, 65, 70, 75, 88, 93, 100, 106, 135, 148, 162, 167, 186, 202, 216, 243, 319, 327, 372, 396, 406, 451], "ζ = 1/2": [47, 48, 59, 76, 79, 86, 87, 93, 98, 98, 142, 148, 152, 177, 191, 203, 228, 236, 327, 338, 365, 384, 404, 451]}, "(ζ, ζ, 0)": {"ζ = 0": [0, 0, 0, 26, 27, 49, 54, 84, 90, 110, 118, 132, 167, 171, 177, 181, 182, 262, 269, 341, 390, 420, 421, 452], "ζ = 1/8*": [19, 30, 37, 46, 51, 57, 73, 86, 104, 112, 118, 140, 162, 175, 184, 185, 189, 253, 261, 338, 403, 407, 414, 454], "ζ = 1/4*": [11, 45, 52, 61, 63, 78, 91, 93, 119, 122, 131, 161, 169, 186, 193, 201, 204, 242, 247, 325, 365, 367, 435, 480], "ζ = 3/8*": [-25, 46, 50, 56, 80, 82, 90, 110, 120, 125, 165, 176, 195, 198, 203, 215, 218, 235, 238, 300, 314, 319, 456, 506], "ζ = 1/2": [-39, 37, 48, 48, 90, 90, 96, 109, 122, 128, 180, 180, 205, 205, 211, 224, 224, 226, 231, 277, 297, 297, 466, 516]}, "(0, 0, ζ)": {"ζ = 0": [0, 0, 0, 26, 26, 49, 49, 54, 88, 110, 110, 132, 132, 167, 177, 177, 250, 262, 269, 269, 341, 420, 420, 516], "ζ = 1/8*": [-3, -3, 17, 25, 25, 53, 53, 54, 86, 109, 109, 131, 131, 167, 177, 177, 250, 262, 269, 269, 341, 420, 420, 516], "ζ = 1/4*": [-5, -5, 24, 24, 32, 54, 64, 64, 81, 107, 107, 130, 130, 167, 176, 176, 249, 262, 269, 269, 341, 420, 420, 516], "ζ = 3/8*": [-4, -4, 22, 22, 47, 54, 73, 75, 75, 103, 103, 129, 129, 167, 176, 176, 249, 262, 269, 269, 340, 420, 420, 516], "ζ = 1/2": [-2, -2, 22, 22, 54, 57, 64, 80, 80, 101, 101, 129, 129, 167, 176, 176, 249, 262, 269, 269, 340, 420, 420, 516]}}, "density_of_states": {"bin_width_cm-1": 40, "percent_of_modes": [4, 19, 17, 8, 14, 10, 5, 3, 5, 4, 4, 4, 2], "percent_imaginary": 0.7}, "mean_frequency_cm-1": null, "zero_point_energy_meV_per_atom": null, "vibrational_entropy_J_per_K_mol_atoms": null, "isochoric_heat_capacity_J_per_K_mol_atoms": null}, "structure": {"cell": {"a": 4.009, "c": 9.15}, "sites": [["Ag", "2c", 0.5, 0, 0], ["La", "1a", 0, 0, 0.3606], ["Bi", "1b", 0.5, 0.5, 0.6311], ["O", "2c", 0.5, 0, 0.5055], ["S", "1a", 0, 0, 0.8138], ["S", "1b", 0.5, 0.5, 0.2036]], "relaxed_in": "r²SCAN", "starting_structure": "a calculated one from the Open Quantum Materials Database"}, "ground_state": {"method": "r²SCAN", "program": "our DFT code", "energy_above_hull_meV_per_atom": 48, "magnetic_order": "none"}, "notes_on_the_results": {"notes": ["There are imaginary modes at 3 of the 7 wavevectors that were calculated. The lowest calculated mode is 39i cm⁻¹ at A. It has 100% of its kinetic energy on Ag, and moves the atoms mostly perpendicular to c. Ag moves furthest. So the crystal would distort at 0 K, unless zero-point motion prevents it. Heat can make such a structure stable, which harmonic phonons can't show.", "The sums over the modes don't count as values, since they need every mode to be real. With every imaginary mode, which is 0.7% of all, taken as a real one of the same size, the sums over the zone give a mean frequency of 185 cm⁻¹, a zero-point energy of 34.4 meV per atom, and at 298 K an entropy of 35.5 and a heat capacity of 22.8 J/(K·mol of atoms)."]}, "run_times": {"this_property": ["Our DFT code, r²SCAN single point, 13 runs (8 atoms, 144 k-points): 13 to 21 s each on 4 vCPUs (AMD EPYC), summing to 3.9 min.", "Our DFT code, r²SCAN single point, 44 runs: from 7 s (16 atoms, 72 k-points) to 35 s (32 atoms, 36 k-points) on 16 vCPUs, summing to 13 min.", "Our DFT code, r²SCAN DFPT permittivity and Born charges with their ground state (8 atoms, 144 k-points, further k-points of its own for the field's response): 24 s on 16 vCPUs (AMD EPYC).", "phonopy, phonon spectrum and thermal properties from given force constants (8 atoms): 2 s on 4 vCPUs (AMD EPYC).", "phonopy, phonon density of states from given force constants (8 atoms): 2 s on 4 vCPUs (AMD EPYC).", "phonopy, phonon dispersion from given force constants (8 atoms): 2 s on 4 vCPUs (AMD EPYC).", "Together these used 3.7 vCPU-hours."]}}